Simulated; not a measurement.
{"formula": "CaY2S4", "space_group": "Pnma", "property": "point defect", "of": {"defect": "Li on Ca's site"}, "method": {"name": "DD-RSH-CAM supercell at one k-point, with the atoms held where r²SCAN left them after a search in PBEsol, and corrected for its size", "program": "VASP 6.6.1, with our DFT code for the band gap and the permittivities, and pydefect 0.10.1 for the correction", "known_error": "Four deep acceptors' levels were 0.4 to 1.2 eV deeper than measured."}, "notes": ["Charges from +3 to −1 were calculated, in a supercell of 84 atoms whose images lie 11.7 Å apart. There, at one mean-value k-point, away from Γ, VASP relaxed 18 defect structures with PBEsol, and then, with r²SCAN, the best at each charge that the defect held. A relaxation stops, often at its first step in the second functional, once it is predicted to gain under 4 meV more in the first or 8 meV in the second, and that gain is counted. One that runs out of steps may have up to 50 meV left. The size correction (after Kumagai and Oba) uses a static permittivity of 14.3 to 15.5 by axis.", "VASP then ran DD-RSH-CAM on four of the defect's structures and on the perfect cell, with the atoms held. Those are the states that were stable in r²SCAN or might become so, and the hybrid hasn't tested any other charge. The valence-band top is the perfect cell's highest level, moved by r²SCAN's step from its k-point to the true top, and the gap of 3.0 eV is DD-RSH-CAM's by our DFT code. DD-RSH-CAM's share of exact exchange falls from 100% at short range to 18% at long range, which is the inverse of the crystal's electronic permittivity, and is half way between at 0.4 Å.", "This Li has no valence electron left to give once the defect's charge is −1, so at +1 and +3 the further holes are on the host's atoms. Only the nearest neighbours are listed, so longer bonds may be left out.", "The remaining notes are on the crystal's structure and ground state.", "The gap in r²SCAN is typically 20 to 30% too narrow, by our tests."], "caution": "Some of these results are doubtful; see the notes after them.", "structure": {"cell": {"a": 12.997, "b": 3.898, "c": 13.133}, "sites": [["Ca", "4c", 0.1298, 0.25, 0.0819], ["Y", "4c", 0.3541, 0.25, 0.2967], ["Y", "4c", 0.3917, 0.25, 0.9168], ["S", "4c", 0.0288, 0.25, 0.8824], ["S", "4c", 0.2442, 0.25, 0.4744], ["S", "4c", 0.2821, 0.25, 0.737], ["S", "4c", 0.4672, 0.25, 0.1173]], "relaxed_in": "r²SCAN", "starting_structure": "a calculated one from the Materials Project"}, "values": {"host_band_gap_eV": 2.98, "stable_charges": null, "transition_levels": [{"charges": "+3/+1", "above_valence_band_eV": null, "below_conduction_band_eV": null}, {"charges": "+1/-1", "above_valence_band_eV": 0.66, "below_conduction_band_eV": 2.32}]}, "ground_state": {"method": "r²SCAN", "program": "our DFT code", "energy_above_hull_meV_per_atom": 0, "magnetic_order": "none"}, "notes_on_the_results": {"notes": ["As the Fermi level rises through the gap, the defect's charge seems to go from +3 to +1, then −1. (+3/+1) isn't settled: at a charge of +2, its electron might trap itself in so polar a crystal, and no distortion that would trap it was calculated. Whatever that state's energy, the charges +3 and +1 cross 0.63 eV above the valence-band top and 2.34 eV below the conduction-band bottom. The charge of +1 may not be stable at all, since the state at a charge of +2 may lie lower. (+1/−1) lies 0.66 eV above the valence-band top and 2.32 eV below the conduction-band bottom. It takes more than one electron at once (negative U), and there the charge 0 lies 0.34 eV higher.", "Counting from the valence-band top, the study from r²SCAN's energies, in HSE06's gap of 2.5 eV, has (+3/+1) unsettled at 0.27 eV; (+1/−1) at 0.30 eV. That puts (+1/−1) 2.17 eV below HSE06's conduction-band bottom.", "At a charge of −1, it has 5 S at 2.50 to 2.98 Å, where Ca had 7 S at 2.88 to 3.04 Å (of which 2 S are now 3.58 Å away), and lies 0.6 Å off the site. At a charge of +1, it has 5 S at 2.54 to 2.76 Å, where Ca had 7 S at 2.88 to 3.04 Å (of which 2 S are now 3.21 to 3.52 Å away), and lies 0.7 Å off the site, and one S atom has moved 1.2 Å towards the defect's site, and two S have formed a bond of 2.12 Å. At a charge of +3, it has 6 S at 2.53 to 3.08 Å, where Ca had 7 S at 2.88 to 3.04 Å (of which 2 S are now 3.74 Å away), and lies 1.3 Å off the site, and one S atom has moved 2.3 Å towards the defect's site, and two S have formed a bond of 2.07 Å.", "The remaining notes are on the crystal's structure and ground state.", "Learned potentials relaxed some other structures of this formula and put them higher, and DFT didn't calculate them, so one may still be lower."]}, "run_times": {"this_property": ["Our DFT code, r²SCAN DFPT permittivity and Born charges with their ground state (28 atoms, 24 k-points, further k-points of its own for the field's response): 6 s on one H100 GPU.", "Our DFT code, RPA@r²SCAN dielectric matrix at one q-point with its ground state (28 atoms, 2 k-points, 2,775 empty bands, 100 eV screening cutoff): 3.7 min on 16 vCPUs (AMD EPYC).", "Our DFT code, DD-RSH-CAM single point (28 atoms, 24 k-points): 3.8 min on 32 vCPUs (AMD EPYC).", "Our DFT code, r²SCAN single point (28 atoms, 20 k-points): 20 s on 4 vCPUs (AMD EPYC).", "Our DFT code, HSE06 single point (28 atoms, 24 k-points): 3.9 min on 32 vCPUs (AMD EPYC).", "Our DFT code, r²SCAN single point with band energies (28 atoms, 32 k-points, bands at 4 k-points): 10 s on 16 vCPUs (AMD EPYC).", "Our DFT code, r²SCAN DFPT Γ-point phonons, permittivity and Born charges with their ground state (28 atoms, 24 k-points, further k-points of its own for the field's response): 3.6 min on 16 vCPUs (AMD EPYC).", "pydefect, finite-size charge corrections, 31 runs: 2 to 7 s each on 4 vCPUs, summing to 91 s.", "Its runs, timed or not, include those on the perfect crystal, and the semilocal search for the defect's structures."]}}